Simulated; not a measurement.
{"formula": "K2Se", "space_group": "Fm-3m", "property": "an insulator's band gap by Slater's half-occupation idea, a semilocal stand-in for GW", "method": {"name": "the DFT-1/2 method, starting from the crystal as relaxed in r²SCAN+rVV10", "program": "VASP 6.6.1; Quantum ESPRESSO 7.5 for the free atoms' tabulated potentials", "run_in": "PBEsol-1/2", "in_general": "Ferreira, Marques and Teles's method (2008) adds to PBEsol the change in an atom's potential on losing half an electron, cut off to give the widest gap. It is self-consistent, without spin–orbit coupling. Against Tran and Blaha's measured gaps (2017), ours average 0.3 eV too wide for 32 semiconductors (at worst 1.0), and too narrow for five wide-gap oxides (0.5), seven wide-gap halides (1.0), and copper(I) oxide and halides (0.9). Quantum ESPRESSO's atomic code gives that change in the potential, and VASP the levels. Our own scripts trim the change, add it to the PAW data, choose the shells and radii, and find the band edges.", "caveats": ["Its base functional and its rule for d shells were kept here partly because the alternatives overshot measured gaps further, and this crystal may have been among those compared."]}, "values": {"band_gap_in_PBEsol-1/2_in_eV": 4.03, "excess_of_the_least_direct_gap_over_the_band_gap_in_PBEsol-1/2_in_eV": 0.14}, "structure": {"cell": {"a": 7.628}, "sites": [["K", "8c", 0.25, 0.25, 0.25], ["Se", "4a", 0, 0, 0]], "relaxed_in": "r²SCAN+rVV10", "starting_structure": "a measured one from the Crystallography Open Database"}, "notes_on_the_results": {"notes": ["Band gap in PBEsol-1/2, by VASP, on the structure that r²SCAN+rVV10 gave: 4.03 eV, indirect, from X to Γ. The least direct gap is 4.17 eV, at Γ.", "In plain PBEsol, the valence top's projection on the atoms' orbitals is 90% Se p. Half an electron was taken from Se 4p.", "The radius was scanned on a coarser k-mesh, where plain PBEsol gives a gap of 2.10 eV. With Se 4p's potential cut off at 2.27, 2.66 and 3.11 Å, the gap is 3.97, 3.98 and 3.61 eV, so 2.47 Å was taken, at the peak of a curve through those.", "With the correction, the projection is 92% Se p at the valence top, and 85% K s and 15% Se s at the conduction bottom. Only 59% of the bottom projects on the atoms' orbitals, so much of it lies outside their spheres, which those shares don't show.", "Band gap in r²SCAN+rVV10 itself, by our DFT code in the ground state: 2.49 eV, indirect, from X to Γ."]}, "run_times": {"this_calculation": ["VASP, PBEsol-1/2 ground state and band-edge search, with the coarser runs that choose the correction (3 atoms, 5×5×5 k-mesh): 31 s on 16 vCPUs (Intel Xeon)."]}}